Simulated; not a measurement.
{"formula": "HgMnI2", "space_group": "R-3m", "property": "refractive index and optical absorption", "method": {"name": "r²SCAN+U+rVV10 by independent particles, moved to HSE06's gap, without excitons, local fields, phonons or spin–orbit coupling", "program": "dft", "known_error": "We have no test on magnets, and in our tests on 54 other crystals with direct gaps over 1.2 eV, it missed the refractive index measured below the gap by 3% on average."}, "notes": ["In a magnet one shift for all transitions is crude, and those within an ion's own shell, which colour many such crystals, are missing. If p, d or f levels of Hg and I form a band edge, spin–orbit coupling mixes them, which can brighten a weak or forbidden transition, though not one that parity forbids, and can shrink the spread between polarisations.", "Spin–orbit coupling, which is left out, narrows the band gap by an estimated 0.18 eV, and may move the onsets by as much.", "The onsets share the error of HSE06's gap. We have no test on such magnets, and in our tests on 44 magnetic insulators of 3d metals HSE06 missed the measured gap by 0.7 eV on average.", "The remaining notes are on the crystal's structure and ground state.", "In our tests on five chlorides and bromides, the gap in r²SCAN with a U was up to 1.5 eV too narrow.", "With spin–orbit coupling a gap in r²SCAN+U+rVV10 is usually too narrow, so it needn't be nearer the real one than the gap without.", "r²SCAN+U+rVV10 can choose the wrong magnetic order, or give one to a crystal that really has none."], "caution": "The crystal's structure or ground state is in some doubt; see the notes after the results.", "values": {"refractive_index_at_long_wavelengths": 2.31, "electronic_permittivity": 5.32, "refractive_index_at_589_nm": 2.45, "refractive_index_at_589_nm_by_polarisation": {"across c": 2.44, "along c": 2.47}, "birefringence_at_long_wavelengths": 0.021, "birefringence_at_589_nm": 0.03, "abbe_number": 11, "onset_of_direct_absorption_at_1_per_μm_eV": 3.08, "onset_above_band_gap_eV": 0.27, "onset_of_direct_absorption_at_10_per_μm_eV": 3.61, "direct_absorption_at_589_nm_per_μm": 0, "efficiency_of_an_ideal_solar_cell_0.5_μm_thick_by_direct_absorption_percent": 3.0}, "structure": {"cell": {"a": 4.092, "c": 28.787}, "sites": [["Hg", "3a", 0, 0, 0], ["Mn", "3b", 0, 0, 0.5], ["I", "6c", 0, 0, 0.2254]], "relaxed_in": "r²SCAN+U+rVV10 (U = 1.7 eV on Mn)", "starting_structure": "a calculated one from the Alexandria database"}, "ground_state": {"method": "r²SCAN+U+rVV10", "program": "dft", "energy_above_hull_meV_per_atom": 82, "magnetic_order": "antiferromagnetic"}, "notes_on_the_results": {"notes": ["Every transition is moved up by 0.24 eV, which makes the least direct gap 3.06 eV, as in HSE06. The band gap in HSE06 is 2.81 eV, and without phonons nothing is absorbed between the two.", "The transition across r²SCAN+U+rVV10's least direct gap is weak: its Kane energy 2|p|²/m is 0.19 eV, as a mean over polarisations (0.13 across c and 0.32 along c). The first transition at that point whose mean Kane energy is 1 eV or more lies 0.39 eV higher.", "Some polarisation reaches 1 per μm at 3.06 eV, and at 3.40 eV all of them do, a spread of 0.34 eV. By axis, it is first reached at 3.40 eV across c and 3.06 eV along c.", "Up to 10 eV, the mean ε₂, smoothed by 0.1 eV, has peaks of 6.6 at 4.2 eV and 8.5 at 5.6 eV.", "Sunlight (AM1.5G) offers 3.0 mA/cm² above the band gap of 2.81 eV, of which a film 500 nm thick on a mirror, with no reflection at its front, absorbs 1.3 by direct transitions. With only the radiative loss of a perfect absorber with that gap, a film's efficiency would be 3.0%.", "The remaining notes are on the crystal's structure and ground state.", "The crystal's strongest bonds, judged by their lengths, formed layers before its relaxation, and now form a three-dimensional network."]}, "run_times": {"this_property": ["HSE06 single point with band energies (8 atoms, 25 k-points, bands at 5 k-points, spin-polarised): 19 s on 16 vCPUs (AMD EPYC).", "PBEsol+U single point (8 atoms, 16 k-points, spin-polarised): 6 s on 4 vCPUs (Intel Xeon).", "HSE06 single point (8 atoms, 25 k-points, spin-polarised): 18 s on 16 vCPUs (Intel Xeon).", "r²SCAN+U+rVV10 single point with independent-particle optics (8 atoms, 169 k-points, 127 bands, k·p interpolation between the k-points, spin-polarised): 2.4 min on 4 vCPUs (Intel Xeon).", "r²SCAN+U+rVV10 single point with independent-particle optics (8 atoms, 169 k-points, 1 k-point for the optics, 30 empty bands, spin-polarised): 69 s on 4 vCPUs (Intel Xeon).", "Together these used 24 vCPU-minutes."]}}